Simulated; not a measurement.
{"formula": "Y3S2", "space_group": "R-3c", "property": "orbital make-up of the electronic states", "method": {"name": "r²SCAN, with Löwdin's projections of the states", "program": "our DFT code", "known_error": "In our tests on 61 crystals, our DFT code and VASP agreed within 0.05 eV on a centre and 1 point on a share nine times in ten, but another choice of orbitals often changes a share by 10 to 60% of itself, and typically moves a centre by 0.1 eV, or by 0.3 for an early metal's d and 0.7 for a metal's p."}, "notes": ["Our DFT code projects the states on free atoms' orbitals, made orthogonal by Löwdin's method, and our own script averages over energy, so counts and shares are approximate.", "A shell's centre is the mean energy of the middle 80% of its filled states, over all its element's atoms, and its marks are the means around their 10% and 90% points. Its count includes its share of the bonds, so a formally empty shell has one too.", "Energies are from the Fermi level, and states are counted down to −17 eV. A shell may have gaps between its marks, so its centre is a mean and needn't be a level. Weight in a distant band can pull a mark far out, and the centre too.", "Densities of states are of both spins, and are converged to about 5%, except beside narrow peaks and in dips. Those at the Fermi level are averaged over about 0.1 eV, so beside a steep edge they take in its tail.", "The rest of the states lies in shells that aren't named, such as most elements' outer s, or in no orbital, as between the atoms. Most metals' empty p shells aren't projected on, so their neighbours' counts and shares take in part of that weight.", "The d shell of Y is wide enough to take in part of the neighbours' states, so its weight in the filled states and at the Fermi level can be too high."], "caution": "The crystal's structure or ground state is in some doubt; see the notes after the results.", "values": {"filled_shells": {"Y 4d": {"electrons_per_atom": 2.1, "centre_eV": -2.63, "lower_mark_eV": null, "upper_mark_eV": -0.4}, "S 3p": {"electrons_per_atom": 4.6, "centre_eV": -5.19, "lower_mark_eV": -6.2, "upper_mark_eV": -4.4}}, "states_at_the_fermi_level_per_eV_per_atom": 0.51, "mean_states_per_eV_per_atom_in_ranges_from_the_fermi_level": {"−1.5 to 0 eV": 0.64, "−0.3 to 0 eV": 0.27, "0 to 0.3 eV": 0.67, "0 to 1.5 eV": 0.57}, "shares_at_the_fermi_level_percent": {"Y 4d": 85, "S 3p": 3, "the rest": 12}, "states_at_the_fermi_level_per_eV_per_atom_of_its_element": {"Y 4d": 0.72, "S 3p": 0.04}}, "structure": {"cell": {"a": 6.672, "c": 19.169}, "sites": [["Y", "18e", 0.3305, 0, 0.25], ["S", "12c", 0, 0, 0.1634]], "relaxed_in": "r²SCAN", "starting_structure": "a calculated one from the Alexandria database"}, "ground_state": {"method": "r²SCAN", "program": "our DFT code", "energy_above_hull_meV_per_atom": 69, "magnetic_order": "antiferromagnetic"}, "notes_on_the_results": {"notes": ["Part of Y 4d lies far down, among the s bands, which pull its lower mark down to −9.0 eV, so that isn't given as a value.", "Within 1.5 eV of the Fermi level the density of states, per eV and atom and averaged over about 0.1 eV, is highest (0.97) at −1.10 eV. It stays above half of that from −1.38 to −0.33 eV. Within 1.5 eV of the Fermi level it is lowest (0.19) at the lower end of that range.", "The remaining notes are on the crystal's structure and ground state.", "The crystal lies 69 meV per atom above another structure of this formula, one from Alexandria in space group R-3m.", "Only some starts reach its moments, and DFT often gives such a metal moments that the real one lacks, so this one's may not be real."]}, "run_times": {"this_property": ["Our DFT code, r²SCAN single point with density of states (10 atoms, 7×7×7 k-mesh, 12×12×12 k-mesh for the density of states, spin-polarised): 1.9 min on 16 vCPUs (Intel Xeon)."]}}